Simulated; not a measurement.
{"formula": "BaCuSeF", "space_group": "P4/nmm", "property": "point defect", "of": {"defect": "Se vacancy"}, "method": {"name": "r²SCAN supercell at one k-point, searched from several starting structures in PBEsol, corrected for its size, and set against HSE06's band edges", "program": "VASP 6.6.1, with our DFT code for the band edges and the permittivity, and pydefect 0.10.1 for the correction", "known_error": "Seven anion vacancies' levels were 0.6 eV from measured ones on average; formation energies were 0.5 eV off for Schottky and Frenkel pairs, nearly all in halides, and a like calculation of neutral oxygen vacancies was 0.8 eV off."}, "notes": ["Charges from +2 to −2 were calculated, in a supercell of 64 atoms whose images lie 11.9 Å apart. There, at one mean-value k-point, away from Γ, VASP relaxed twelve defect structures with PBEsol, and then, with r²SCAN, the best at each charge that the defect held. A relaxation stops, often at its first step in the second functional, once it is predicted to gain under 4 meV more in the first or 8 meV in the second, and that gain is counted. One that runs out of steps may have up to 50 meV left. The size correction (after Kumagai and Oba) uses a static permittivity of 12.3 to 13.3 by axis.", "F₂ is taken as no richer than at 1000 K and 1 bar, and all else is at 0 K.", "The remaining notes are on the crystal's structure and ground state.", "r²SCAN puts Cu's and Ag's filled d levels too high, so such a compound's gap is typically 0.6 to 1.1 eV too narrow, and can close."], "values": {"host_band_gap_eV": 2.55, "stable_charges": [2, 0, -1, -2], "transition_levels": [{"charges": "+2/0", "above_valence_band_eV": 0.57, "below_conduction_band_eV": 1.98}, {"charges": "0/-1", "above_valence_band_eV": 1.94, "below_conduction_band_eV": 0.61}, {"charges": "-1/-2", "above_valence_band_eV": 2.15, "below_conduction_band_eV": 0.4}], "formation_energy_with_fermi_level_at_valence_band_top_eV": {"+2": 1.25, "+1": 2.29, "0": 2.38, "-1": 4.33, "-2": 6.47}, "formation_energy_with_fermi_level_in_mid_gap_eV": 2.38, "growth_for_these_energies": {"favours_the_defect": "most", "chemical_potentials_from_elements_at_0_K_eV": {"Se": -0.69}, "in_equilibrium_with": ["elemental Cu", "solid BaF₂ from the Materials Project", "solid BaSe from the Materials Project"]}, "opposite_growth": {"chemical_potentials_from_elements_at_0_K_eV": {"Se": -0.17}, "in_equilibrium_with": ["solid BaF₂ from the Materials Project", "solid CuSe from our own calculations", "solid BaCuSe₂ (structure by analogy)"], "adds_to_formation_energy_eV": 0.52}, "unpaired_electrons": {"+2": 0, "0": 0, "-1": 1, "-2": 0}, "capture_of_a_carrier": {"charge_before": 2, "captures": "electron", "zero_phonon_line_eV": 1.51, "relaxation_energy_eV": 0.51, "mean_phonon_energy_meV": 15, "huang_rhys_factor": 33.1, "classical_barrier_to_nonradiative_capture_eV": 0.5, "emission_peak_if_radiative_eV": 1.0, "emission_width_at_300_K_eV": 0.39}}, "structure": {"origin_choice": 2, "cell": {"a": 4.221, "c": 9.17}, "sites": [["Ba", "2c", 0.25, 0.25, 0.3288], ["Cu", "2a", 0.75, 0.25, 0], ["Se", "2c", 0.25, 0.25, 0.8483], ["F", "2b", 0.75, 0.25, 0.5]], "relaxed_in": "r²SCAN", "starting_structure": "a calculated one from the Materials Project"}, "ground_state": {"method": "r²SCAN", "program": "our DFT code", "energy_above_hull_meV_per_atom": 0, "magnetic_order": "none"}, "notes_on_the_results": {"notes": ["Aligned by the mean electrostatic potential, HSE06's valence-band top lies 0.64 eV below r²SCAN's, and its conduction-band bottom 0.16 eV above r²SCAN's, whose gap is 1.75 eV with the supercell's settings. Unless it is said below, a deep level stays put while those edges move, so its depth changes by that edge's shift.", "The level (+2/0) takes more than one electron at once (negative U), and there the charge +1 lies 0.47 eV higher.", "At a charge of +2, its 4 nearest Cu (at first 2.53 Å away) move about 0.6 Å outwards. At a charge of 0, its 4 nearest Cu (at first 2.53 Å away) move about 0.4 Å inwards. At a charge of −1, with one unpaired electron and 62% of the atoms' spin on four Cu and one Ba, one Cu atom nearby moves 2.3 Å, into the empty site, and then has 3 Cu at 2.40 Å. At a charge of −2, one Cu atom nearby moves 2.3 Å, into the empty site, and then has 3 Cu at 2.30 to 2.42 Å and 1 Ba at 3.31 Å.", "At a charge of +2 the defect can capture an electron from the conduction-band bottom, which frees 1.51 eV. The atoms then move, by 5.1 amu^½ Å in mass-weighted distance, and give 0.51 eV to phonons, so the emission peaks at 1.00 eV. Of that relaxation, 0.22 eV is the correction for the cell's size, mostly for the ions' polarisation beyond it. The motion and its forces are only those within the cell. By the forces that set off that motion, the phonons' mean energy is 15 meV, and so the Huang–Rhys factor is 33. That makes the band 0.21 eV wide at half its height in the cold, and 0.39 eV at 300 K. The two states' parabolas cross 0.50 eV up, which is the classical barrier to capture without light. Any error in HSE06's gap passes into these energies. This capture is at the level (+2/+1), 1.04 eV above the valence-band top and 1.51 eV below the conduction-band bottom. That isn't among the levels above, since the state at a charge of +1 misses being stable by 0.47 eV where it comes nearest. In that state, with one unpaired electron, its 4 nearest Cu (at first 2.53 Å away) move about 0.35 Å outwards. Stiff modes rule the phonons' mean energy, so the Huang–Rhys factor is a lower bound. In our tests in GaN, this method's emission peaks were 0.15 to 0.9 eV too low.", "The level (+2/0) lies inside r²SCAN's own valence band, and would leave the gap if it moved with that edge to HSE06's. The charge −1 is stable by only 0.10 eV, which is within this method's error, so it may not be stable at all. At a charge of −1 and −2 it has in effect become Cu on Se's site beside a vacancy of Cu. No barrier to that change was calculated, so a plain vacancy may persist, with other levels. Only the nearest neighbours are listed, so longer bonds may be left out. HSE06 often makes so wide a gap too narrow, by a few tenths of an eV or, in the widest, by over 2 eV, so levels may lie further from one edge or both than is given, and one just inside the true gap may be missed. The edges' error also passes into the formation energies of charged states, and of those with a shallow or localised carrier."]}, "run_times": {"this_property": ["Our DFT code, r²SCAN single point (8 atoms, 64 k-points): 8 s on 4 vCPUs (AMD EPYC).", "Our DFT code, HSE06 single point (8 atoms, 64 k-points): 27 s on 16 vCPUs (AMD EPYC).", "Our DFT code, r²SCAN single point with band energies (8 atoms, 128 k-points, bands at 4 k-points): 11 s on 4 vCPUs (AMD EPYC).", "Our DFT code, r²SCAN DFPT Γ-point phonons, permittivity and Born charges with their ground state (8 atoms, 100 k-points, further k-points of its own for the field's response): 45 s on 16 vCPUs (AMD EPYC).", "pydefect, finite-size charge corrections, 15 runs: 2 s each on 4 vCPUs, summing to 30 s.", "Its runs, timed or not, include those on the perfect crystal, and any on an element, but not those behind its hull of competing phases."]}}